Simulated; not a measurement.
{"material": "amorphous SiO₂/largely crystalline HfO₂ with an oxide layer of 75% Ca and 25% Mg", "family": "dipole layers between amorphous silica and largely crystalline hafnia", "design": {"dopant": "Ca", "codopant": "Mg", "share": 25}, "added_cations_1e14_per_cm2": {"Ca": 5.44, "Mg": 1.81}, "method": "Learned potentials made this structure. NEP89 quenched the two films, and PET-MAD relaxed them, and then, with every mass set to 25 u, melted the middle of the stack at 5000 K, held it at 3200 K for 4.5 ps, cooled it to 1400 K in 9 ps and then to 100 K, and relaxed it. r²SCAN at 500 eV (PAW, Γ point, dipole correction) then relaxed it for up to 12 steps, towards 0.12 eV/Å. Atoms tagged 0 stayed where the potentials put them, and those tagged 2 moved as one body. The undoped stacks' and crystalline oxides' values were calculated beforehand in the DFT code, with the same PAW files. A threshold shift is the vacuum step of a blank, which is the same stack with a layer of HfO₂, less this stack's.", "check_against_measurements": "This method missed its check: for six elements, differences between mean shifts were 0.32 V off, where 0.25 was allowed and predicting no change gives 0.44. That supports a large change's direction, and not its size. The other quantities are unchecked. No measured shift was compared for Ca.", "limits": "There is no silicon channel, gate metal or fixed charge, and the layer was put at the interface by hand. The potentials have no explicit long-range electrostatics. PET-MAD's energies favour large dipoles more than r²SCAN's do, so it probably exaggerates differences between layers. The slab's free faces can set its gap. The melt's height is fixed by an assumed volume for each oxide, which the added thickness mostly repeats.", "note": "This is one small glass. Its step scatters from glass to glass by 0.6 to 1.2 V, depending on the layer, so only the mean of many is a prediction. A state's shares are as the DFT code divides it among the atoms, and another division would give other shares.", "zero_of_the_shifts": "The blank only adds HfO₂ to HfO₂, which should shift nothing, yet its vacuum step lies 0.26 ± 0.05 V from that of the stack with no layer, for an unknown cause. So the zero of these shifts is unsure by about that much, and those from the blank were mostly more negative than the measured ones.", "threshold_shift_of_all_cells_V": {"mean": -0.756, "standard_error": 0.079, "cells": 127, "mean_from_the_stack_with_no_layer": -0.495}, "r2SCAN": {"vacuum_step_hafnia_less_silica_eV": -0.843, "slab_gap_eV": 4.02, "highest_filled_state_shares": {"O": 0.94, "Si": 0.01, "Hf": 0.02, "Ca": 0.03, "Mg": 0.0}, "lowest_empty_state_shares": {"O": 0.54, "Si": 0.34, "Hf": 0.01, "Ca": 0.02, "Mg": 0.09}, "threshold_shift_V": -1.156, "largest_force_left_eV_per_angstrom": 0.252, "dopants": {"Ca": {"effective_coordination_number": 4.35, "oxygen_bond_angstrom": 2.323, "share_of_its_oxygens_on_Si": 0.3, "share_of_its_oxygens_on_Hf": 0.78}, "Mg": {"effective_coordination_number": 3.87, "oxygen_bond_angstrom": 1.993, "share_of_its_oxygens_on_Si": 0.88, "share_of_its_oxygens_on_Hf": 0.12}}, "Si_O_Si_bridges": 43, "oxygens_on_one_Si": 10, "O_O_bonds": 0}, "HSE06_on_that_structure": {"vacuum_step_hafnia_less_silica_eV": -0.952, "slab_gap_eV": 5.082}, "structure_from_the_learned_potentials": {"cell_angstrom": [10.5, 10.5, 29.0], "elements": "O O O O Si O O Si O O O Si O O Si O O Si O O O O O O O O O O Si O Si O Si O O Si O Si O O O O Si O Si O O Si O O Si Si Si O O Si O O O O O Si Si O Si Si O Si Si Si O O O O O O O O O O O Hf Hf O Hf Hf O O O O O O O O O O O O O Hf O Hf O Hf O O O Hf O O O O Hf O O O O O Hf O Hf O Hf Hf Hf Hf Hf Hf Hf Hf O O O Hf Hf O O Hf O O O Hf O Hf Ca Mg O O O O O O O Ca O Ca Ca Ca Ca Mg", "tags": "1011110101001111001100110100100110001000100101010101011100000001010010011121111122212121112221212222221212111222111122121121111121221222222211121111111111111111", "positions_angstrom": [[1.287, 2.016, 10.063], [8.316, 8.392, 5.655], [4.529, 4.132, 15.774], [1.739, 0.63, 12.215], [1.304, 2.138, 11.695], [8.292, 5.252, 12.536], [6.318, 6.711, 5.476], [5.281, 5.378, 10.976], [1.421, 1.264, 5.73], [5.965, 1.203, 10.505], [6.534, 1.057, 6.155], [5.37, 5.598, 6.168], [4.904, 9.203, 10.553], [4.402, 5.024, 9.668], [10.098, 7.652, 12.821], [10.278, 2.538, 12.22], [9.181, 1.003, 5.797], [1.27, 0.757, 9.027], [9.87, 7.932, 14.383], [9.162, 0.86, 10.609], [0.269, 9.429, 5.931], [5.67, 9.144, 5.963], [6.677, 6.168, 10.694], [3.35, 7.426, 9.398], [2.613, 5.385, 7.771], [0.756, 7.592, 16.663], [7.86, 4.992, 8.333], [8.038, 2.604, 7.513], [3.652, 5.462, 15.4], [3.978, 0.631, 5.931], [2.709, 4.539, 6.387], [9.203, 6.243, 10.174], [3.878, 7.961, 10.856], [3.137, 3.019, 6.684], [5.168, 0.045, 8.229], [8.206, 8.943, 8.555], [1.266, 9.897, 9.908], [0.126, 0.5, 6.314], [1.202, 4.577, 5.795], [2.591, 0.856, 8.1], [2.216, 3.241, 12.352], [9.595, 8.329, 7.977], [6.825, 8.054, 6.238], [4.418, 6.812, 15.932], [2.78, 1.459, 6.6], [7.694, 2.55, 11.982], [8.992, 4.563, 5.993], [8.124, 6.301, 11.406], [10.44, 6.802, 6.003], [5.508, 3.893, 11.614], [10.389, 5.257, 6.476], [1.504, 9.695, 11.504], [3.793, 6.082, 8.612], [0.098, 9.109, 12.125], [9.27, 3.571, 10.032], [6.069, 2.311, 11.788], [3.939, 5.173, 5.499], [8.042, 10.459, 7.99], [7.034, 8.044, 7.867], [0.086, 0.824, 7.926], [4.993, 6.322, 7.569], [9.786, 8.22, 6.361], [7.77, 4.099, 6.983], [7.38, 9.339, 9.974], [9.235, 4.966, 9.202], [5.817, 10.267, 9.745], [6.305, 4.276, 6.325], [5.329, 0.082, 6.606], [9.068, 2.361, 11.102], [7.97, 1.132, 6.878], [10.423, 5.112, 8.11], [2.678, 8.624, 11.724], [7.133, 3.43, 19.799], [9.808, 3.593, 19.895], [5.8, 7.05, 23.469], [7.114, 5.103, 17.895], [4.526, 1.829, 17.824], [4.648, 3.474, 19.889], [4.655, 0.095, 19.916], [8.919, 0.265, 15.498], [8.563, 1.799, 21.707], [1.843, 8.796, 23.096], [4.429, 0.047, 21.996], [0.163, 4.26, 14.722], [9.677, 3.549, 21.996], [3.383, 3.394, 17.465], [5.841, 5.293, 21.513], [2.542, 2.355, 16.006], [3.666, 8.787, 18.041], [4.322, 5.186, 18.123], [8.242, 7.045, 23.522], [2.991, 0.046, 23.52], [3.314, 5.297, 21.708], [9.999, 5.018, 17.722], [0.55, 7.048, 23.468], [3.104, 5.274, 13.929], [5.8, 3.546, 23.471], [0.593, 8.795, 21.51], [2.991, 3.546, 23.523], [1.842, 5.296, 23.095], [8.242, 0.046, 23.52], [7.095, 8.795, 23.097], [1.822, 0.571, 18.565], [1.843, 1.794, 23.096], [1.746, 3.57, 18.848], [0.591, 5.297, 21.509], [9.923, 10.471, 19.902], [3.27, 6.838, 17.794], [4.701, 7.076, 19.759], [3.314, 1.798, 21.707], [8.565, 8.796, 21.707], [8.562, 5.297, 21.706], [8.41, 3.591, 18.295], [7.1, 7.659, 18.921], [8.493, 5.8, 15.559], [9.759, 7.078, 19.885], [8.242, 3.548, 23.523], [5.841, 1.788, 21.514], [5.82, 5.154, 19.427], [0.59, 1.788, 21.512], [10.393, 5.857, 15.943], [7.194, 10.37, 19.219], [7.094, 1.795, 23.098], [5.506, 8.958, 19.046], [10.35, 9.212, 15.856], [0.621, 5.237, 19.384], [0.499, 1.747, 19.273], [7.704, 0.189, 17.093], [4.428, 3.548, 22.0], [5.839, 1.801, 19.356], [2.991, 7.046, 23.521], [5.842, 8.794, 21.513], [1.898, 6.733, 19.208], [9.679, 0.047, 21.994], [7.094, 5.296, 23.098], [3.314, 8.796, 21.706], [0.551, 3.548, 23.465], [4.429, 7.048, 21.997], [5.801, 0.048, 23.469], [0.55, 0.047, 23.468], [9.115, 9.198, 17.547], [8.694, 8.734, 19.428], [0.505, 6.426, 12.524], [9.679, 7.047, 21.994], [3.188, 0.21, 16.801], [1.38, 4.851, 13.162], [5.4, 1.755, 13.089], [2.341, 5.396, 16.494], [6.173, 9.436, 16.995], [1.312, 10.374, 15.557], [9.81, 2.073, 17.692], [4.446, 6.655, 11.654], [8.57, 7.79, 12.06], [1.832, 9.09, 19.614], [7.158, 2.065, 17.607], [8.423, 3.997, 14.117], [0.407, 1.972, 15.627], [6.791, 6.886, 16.545], [3.767, 2.909, 13.999], [8.742, 9.715, 11.406]]}, "structure_after_r2SCAN": {"cell_angstrom": [10.5, 10.5, 29.0], "elements": "O O O O Si O O Si O O O Si O O Si O O Si O O O O O O O O O O Si O Si O Si O O Si O Si O O O O Si O Si O O Si O O Si Si Si O O Si O O O O O Si Si O Si Si O Si Si Si O O O O O O O O O O O Hf Hf O Hf Hf O O O O O O O O O O O O O Hf O Hf O Hf O O O Hf O O O O Hf O O O O O Hf O Hf O Hf Hf Hf Hf Hf Hf Hf Hf O O O Hf Hf O O Hf O O O Hf O Hf Ca Mg O O O O O O O Ca O Ca Ca Ca Ca Mg", "tags": "1011110101001111001100110100100110001000100101010101011100000001010010011121111122212121112221212222221212111222111122121121111121221222222211121111111111111111", "positions_angstrom": [[1.332, 2.002, 10.089], [8.316, 8.392, 5.655], [4.872, 3.855, 15.916], [1.668, 0.583, 12.235], [1.35, 2.131, 11.73], [8.119, 5.218, 12.648], [6.318, 6.711, 5.476], [5.3, 5.347, 10.97], [1.421, 1.264, 5.73], [5.998, 1.181, 10.49], [6.534, 1.057, 6.155], [5.37, 5.598, 6.168], [4.953, 9.163, 10.534], [4.408, 5.021, 9.66], [10.109, 7.629, 12.931], [10.321, 2.613, 12.192], [9.181, 1.003, 5.797], [1.27, 0.757, 9.027], [9.85, 8.303, 14.337], [9.268, 0.811, 10.654], [0.269, 9.429, 5.931], [5.67, 9.144, 5.963], [6.684, 6.166, 10.699], [3.357, 7.423, 9.401], [2.613, 5.385, 7.771], [1.097, 7.217, 16.398], [7.86, 4.992, 8.333], [8.038, 2.604, 7.513], [4.052, 5.247, 15.678], [3.978, 0.631, 5.931], [2.709, 4.539, 6.387], [9.218, 6.161, 10.269], [3.914, 7.944, 10.853], [3.137, 3.019, 6.684], [5.168, 0.045, 8.229], [8.206, 8.943, 8.555], [1.331, 9.886, 9.879], [0.126, 0.5, 6.314], [1.202, 4.577, 5.795], [2.591, 0.856, 8.1], [2.327, 3.172, 12.417], [9.595, 8.329, 7.977], [6.825, 8.054, 6.238], [4.9, 6.524, 16.259], [2.78, 1.459, 6.6], [7.74, 2.504, 11.946], [8.992, 4.563, 5.993], [8.102, 6.246, 11.487], [10.44, 6.802, 6.003], [5.54, 3.853, 11.56], [10.389, 5.257, 6.476], [1.522, 9.654, 11.474], [3.793, 6.082, 8.612], [0.155, 8.925, 11.976], [9.276, 3.529, 9.978], [6.115, 2.294, 11.783], [3.939, 5.173, 5.499], [8.042, 10.459, 7.99], [7.034, 8.044, 7.867], [0.086, 0.824, 7.926], [4.993, 6.322, 7.569], [9.786, 8.22, 6.361], [7.77, 4.099, 6.983], [7.424, 9.327, 9.984], [9.235, 4.966, 9.202], [5.844, 10.254, 9.74], [6.305, 4.276, 6.325], [5.329, 0.082, 6.606], [9.11, 2.335, 11.077], [7.97, 1.132, 6.878], [10.423, 5.112, 8.11], [2.739, 8.633, 11.732], [7.71, 3.162, 20.192], [10.406, 3.273, 20.263], [6.421, 6.734, 23.834], [7.742, 4.785, 18.223], [5.014, 1.578, 18.16], [5.234, 3.195, 20.281], [5.261, -0.202, 20.265], [9.398, 0.136, 15.908], [9.183, 1.482, 22.071], [2.463, 8.479, 23.46], [5.05, -0.27, 22.361], [0.72, 3.926, 14.892], [10.297, 3.232, 22.36], [3.873, 3.112, 17.705], [6.462, 4.977, 21.878], [2.971, 2.042, 16.314], [4.26, 8.476, 18.406], [5.009, 4.794, 18.398], [8.863, 6.728, 23.886], [3.611, -0.27, 23.884], [3.934, 4.98, 22.072], [10.545, 4.67, 18.088], [1.17, 6.732, 23.832], [3.392, 5.176, 14.23], [6.421, 3.23, 23.835], [1.213, 8.478, 21.875], [3.611, 3.23, 23.888], [2.463, 4.98, 23.46], [8.862, -0.271, 23.884], [7.715, 8.479, 23.461], [2.41, 0.262, 18.94], [2.464, 1.478, 23.46], [2.315, 3.281, 19.162], [1.212, 4.98, 21.874], [10.535, 10.14, 20.254], [3.991, 6.501, 18.21], [5.26, 6.729, 20.07], [3.934, 1.481, 22.071], [9.185, 8.479, 22.071], [9.183, 4.981, 22.07], [8.977, 3.254, 18.691], [7.682, 7.306, 19.29], [9.115, 5.536, 15.746], [10.359, 6.741, 20.242], [8.862, 3.231, 23.888], [6.461, 1.472, 21.878], [6.453, 4.853, 19.77], [1.211, 1.471, 21.876], [10.984, 5.385, 16.282], [7.83, 9.993, 19.615], [7.714, 1.478, 23.462], [6.123, 8.666, 19.39], [10.718, 8.953, 16.012], [1.188, 4.933, 19.738], [1.08, 1.418, 19.651], [8.279, -0.088, 17.522], [5.048, 3.231, 22.364], [6.325, 1.545, 19.716], [3.611, 6.73, 23.885], [6.462, 8.478, 21.878], [2.397, 6.464, 19.363], [10.3, -0.269, 22.359], [7.714, 4.98, 23.462], [3.934, 8.48, 22.071], [1.171, 3.232, 23.83], [5.049, 6.732, 22.361], [6.421, -0.269, 23.834], [1.17, -0.27, 23.832], [9.694, 8.847, 17.849], [9.293, 8.406, 19.76], [0.442, 6.291, 12.877], [10.3, 6.731, 22.359], [3.678, -0.097, 17.125], [1.718, 4.853, 13.321], [5.438, 1.694, 13.06], [2.85, 5.128, 16.886], [6.74, 9.165, 17.4], [1.74, 10.079, 15.91], [10.337, 1.716, 18.102], [4.442, 6.617, 11.654], [8.586, 7.717, 12.131], [2.434, 8.779, 19.973], [7.671, 1.747, 18.065], [9.075, 4.007, 14.034], [0.813, 1.644, 15.993], [7.428, 6.539, 16.829], [3.879, 2.728, 14.18], [8.792, 9.652, 11.439]]}, "run_times": ["melt and quench of 2 cells with the learned potential PET-MAD, 64 runs (160 atoms): 1,933 to 5,438 s each on 4 vCPUs (AMD EPYC, Intel Xeon).", "r²SCAN relaxation, 127 runs (160 atoms): 93 to 488 s each on 16 vCPUs (AMD EPYC, Intel Xeon).", "HSE06 single point, 4 runs (160 atoms): 426 to 916 s each on 16 vCPUs (AMD EPYC, Intel Xeon)."]}